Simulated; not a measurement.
{"formula": "SrPdAu2", "space_group": "R-3m", "property": "orbital make-up of the electronic states", "method": {"name": "r²SCAN, with Löwdin's projections of the states", "program": "our DFT code", "known_error": "In our tests on 61 crystals, our DFT code and VASP agreed within 0.05 eV on a centre and 1 point on a share nine times in ten, but another choice of orbitals often changes a share by 10 to 60% of itself, and typically moves a centre by 0.1 eV, or by 0.3 for an early metal's d and 0.7 for a metal's p."}, "notes": ["Our DFT code projects the states on free atoms' orbitals, made orthogonal by Löwdin's method, and our own script averages over energy, so counts and shares are approximate.", "A shell's centre is the mean energy of the middle 80% of its filled states, over all its element's atoms, and its marks are the means around their 10% and 90% points. Its count includes its share of the bonds, so a formally empty shell has one too.", "Energies are from the Fermi level, and states are counted down to −12 eV. A shell may have gaps between its marks, so its centre is a mean and needn't be a level. Weight in a distant band can pull a mark far out, and the centre too.", "Densities of states are of both spins, and are converged to about 5%, except beside narrow peaks and in dips. Those at the Fermi level are averaged over about 0.1 eV, so beside a steep edge they take in its tail.", "The empty d shell of Sr is projected on for the shares, and not for the counts.", "The d shell of Sr is wide enough to take in part of the neighbours' states, so its weight at the Fermi level can be too high.", "These states are calculated without spin–orbit coupling, which would split Au 5d."], "caution": "Some of these results are doubtful; see the notes after them.", "values": {"filled_shells": {"Pd 4d": {"electrons_per_atom": 9.6, "centre_eV": -2.49, "lower_mark_eV": -4.8, "upper_mark_eV": -1.4}, "Au 5d": {"electrons_per_atom": 9.7, "centre_eV": -4.82, "lower_mark_eV": -6.2, "upper_mark_eV": -2.9}}, "states_at_the_fermi_level_per_eV_per_atom": 0.3, "mean_states_per_eV_per_atom_in_ranges_from_the_fermi_level": {"−1.5 to 0 eV": 0.44, "−0.3 to 0 eV": 0.24, "0 to 0.3 eV": 0.41, "0 to 1.5 eV": 0.45}, "shares_at_the_fermi_level_percent": {"Sr 4d": 22, "Pd 4d": 15, "Au 5d": 12, "the rest": 51}, "states_at_the_fermi_level_per_eV_per_atom_of_its_element": {"Sr 4d": 0.27, "Pd 4d": 0.18, "Au 5d": 0.072}}, "structure": {"cell": {"a": 5.636, "c": 27.504}, "sites": [["Sr", "3a", 0, 0, 0], ["Sr", "6c", 0, 0, 0.1412], ["Pd", "3b", 0, 0, 0.5], ["Pd", "6c", 0, 0, 0.3327], ["Au", "18h", 0.1659, 0.8341, 0.2506]], "relaxed_in": "r²SCAN", "starting_structure": "a calculated one from the Alexandria database"}, "ground_state": {"method": "r²SCAN", "program": "our DFT code", "energy_above_hull_meV_per_atom": 33, "magnetic_order": "none"}, "notes_on_the_results": {"notes": ["Within 1.5 eV of the Fermi level the density of states, per eV and atom and averaged over about 0.1 eV, is highest (1.14) at −1.40 eV. Within 1.5 eV of the Fermi level it is lowest (0.24) at −0.20 eV.", "The rest of the states lies in shells that aren't named, such as most elements' outer s, or in no orbital, as between the atoms. At the Fermi level it is so large that the named shells are a poor description. Most metals' empty p shells aren't projected on, so their neighbours' counts and shares take in part of that weight."]}, "run_times": {"this_property": ["Our DFT code, r²SCAN single point with density of states, 2 runs (12 atoms, 8×8×8 k-mesh, 14×14×14 k-mesh for the density of states): 45 to 62 s each on 16 vCPUs.", "Of these, the runs added for the analysis of the shells (methods run: r²SCAN) used 12 vCPU-minutes.", "Of these, the runs added for the analysis of the Fermi level (methods run: r²SCAN) used 17 vCPU-minutes.", "A calculation may also rest on runs that weren't added for it."]}}